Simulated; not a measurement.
{"formula": "Ag4IBrCl2", "space_group": "I-4", "property": "effective masses", "method": {"name": "r²SCAN+rVV10 without spin–orbit coupling or phonons, as the bare bands' conductivity masses, averaged over each edge's carriers at 300 K", "program": "The DFT code and BoltzTraP2 26.3.1", "known_error": "In our tests against HSE06 with spin–orbit coupling, r²SCAN's mean masses were 8% off for the electrons of 12 semiconductors and 13% off for the holes of nine, which were mostly too light."}, "notes": ["A carrier's mass is the harmonic mean over directions.", "The distance to the next band is the least at one k-point, among the states within 0.1 eV of the edge.", "Spin–orbit coupling on its heavy atoms can change the masses markedly.", "Spin–orbit coupling splits a degenerate valence top, and can make the holes' density-of-states mass lighter.", "The remaining notes are on the crystal's structure and ground state.", "r²SCAN+rVV10 puts Cu's and Ag's filled d levels too high, so such a compound's gap is typically 1 to 2 eV too narrow, and can close."], "values": {"electron_mass_mₑ": 0.27, "electron_density_of_states_mass_mₑ": 0.26, "effective_density_of_conduction_states_at_300_K_per_cm3": 3.3e+18, "conduction_bottom_at": "Γ", "distance_to_the_next_conduction_band_eV": 2.93, "hole_mass_mₑ": 1.4, "hole_masses_by_direction_mₑ": {"in the ab plane": 1.5, "along c": 1.3}, "hole_density_of_states_mass_mₑ": 2.4, "effective_density_of_valence_states_at_300_K_per_cm3": 9.2e+19, "valence_top_at": "Γ", "distance_to_the_next_valence_band_eV": 0.0}, "structure": {"cell": {"a": 6.012, "c": 12.779}, "sites": [["Ag", "8g", 0.2253, 0.2419, 0.6284], ["I", "2a", 0, 0, 0], ["Br", "2c", 0, 0.5, 0.25], ["Cl", "2b", 0, 0, 0.5], ["Cl", "2d", 0, 0.5, 0.75]], "relaxed_in": "r²SCAN+rVV10", "starting_structure": "a calculated one from the Open Quantum Materials Database"}, "ground_state": {"method": "r²SCAN+rVV10", "program": "dft", "energy_above_hull_meV_per_atom": 71, "magnetic_order": "none"}, "notes_on_the_results": {"notes": ["Two bands meet at the valence top, to within 5 meV."]}, "run_times": {"this_property": ["r²SCAN+rVV10 single point with band energies, 2 runs (8 atoms, 36 k-points): 24 s (bands at 39 k-points) and 27 s (bands at 72 k-points) on 4 vCPUs (Intel Xeon).", "r²SCAN+rVV10 single point with band energies, 4 runs (8 atoms, 36 k-points): from 7 s (bands at 230 k-points) to 24 s (bands at 265 k-points) on 16 vCPUs, summing to 56 s.", "BoltzTraP2, band interpolation and Boltzmann transport (8 atoms, 4 bands, 586 irreducible k-points): 15 s on 4 vCPUs (Intel Xeon).", "Together these used 19 vCPU-minutes."]}}